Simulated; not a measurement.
{"formula": "K3Au3As2", "space_group": "R-3m", "property": "spin–orbit splittings at the band edges", "method": {"name": "r²SCAN with spin–orbit coupling", "program": "dft", "known_error": "In our tests on 11 semiconductors with no atom heavier than tellurium, r²SCAN's split-off energies were typically 5% under the measured ones (in Carrier and Wei, arXiv:cond-mat/0403409), while its gaps are usually too narrow, and its spin splittings have had only one test against measurement (Sakano et al., arXiv:1205.3005)."}, "notes": ["The bands, and so the gap, were made self-consistent with spin–orbit coupling, with no atom moved.", "The crystal has an inversion, which with time reversal keeps every level twofold, so no band's spins are split.", "Coordinates of k are in the reciprocal axes of the conventional cell.", "The remaining notes are on the crystal's structure and ground state.", "With spin–orbit coupling a gap in r²SCAN+rVV10 is usually too narrow, so it needn't be nearer the real one than the gap without."], "caution": "The crystal's structure or ground state is in some doubt; see the notes after the results.", "structure": {"cell": {"a": 6.05, "c": 20.251}, "sites": [["K", "3a", 0, 0, 0], ["K", "6c", 0, 0, 0.4154], ["Au", "9d", 0.5, 0, 0.5], ["As", "6c", 0, 0, 0.2559]], "relaxed_in": "r²SCAN+rVV10", "starting_structure": "a calculated one, made by putting other elements into a structure from the Materials Project or the Crystallography Open Database and relaxing it with the learned potential PET-OMat"}, "values": {"r²SCAN_gap_without_the_coupling_eV": 1.1, "r²SCAN_gap_with_the_coupling_eV": 0.83, "valence_top_at": "zone-boundary point k = (0, 0, 1.5)", "conduction_bottom_at": "zone-boundary point k = (0, 0, 1.5)", "valence_spin_splitting_meV": 0, "valence_spin_splitting_coefficient_α_eV_Å": 0, "conduction_spin_splitting_meV": 0, "conduction_spin_splitting_coefficient_α_eV_Å": 0}, "ground_state": {"method": "r²SCAN+rVV10", "program": "dft", "energy_above_hull_meV_per_atom": 0, "magnetic_order": "none"}, "notes_on_the_results": {"notes": ["Without the coupling, neither edge is a threefold level that lies clear of the other bands, so no split-off energy is given.", "The remaining notes are on the crystal's structure and ground state.", "At its size, the gap in r²SCAN+rVV10 is typically 20 to 40% too narrow, by our tests, and can be under half the real one."]}, "run_times": {"this_property": ["r²SCAN single point, 2 runs (8 atoms): 6 s (50 k-points) and 9 s (196 k-points) on 4 vCPUs.", "r²SCAN single point with band energies, 2 runs (8 atoms, 50 k-points): 8 s (bands at 11 k-points) and 11 s (bands at 48 k-points) on 4 vCPUs (AMD EPYC).", "r²SCAN+SOC single point with band energies (8 atoms, 50 k-points, with a search for the band edges over many further k-points): 6 s on 16 vCPUs (Intel Xeon).", "Together these used 3.9 vCPU-minutes."]}}